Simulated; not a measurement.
{"formula": "SrTiO3", "space_group": "Pm-3m", "property": "a dopant's or impurity's charge states, levels and formation energy", "of": {"defect": "Er on Sr's site"}, "series": ["Guests on Sr's site in SrTiO3 (Pm-3m)", "Er on Sr's site in different crystals"], "results": {"r²SCAN": {"method": {"name": "r²SCAN supercell at one k-point, searched from several starting structures in PBEsol, corrected for its size, and set against HSE06's band edges, with the energies of the states that are stable or nearly so from a larger supercell of 130 atoms, with the 4f electrons of Er held in the core, as many as Er³⁺ has", "program": "VASP 6.6.1 for the supercells and the alignment of the band edges, and our DFT code for the host's permittivities, gap in HSE06 and competing phases, with our own scripts for the search, the relaxations and the size correction", "known_error": "As it's run here, 16 levels of single donors were 0.12 eV from measured ones on average, or 39% of their mean depth. It gave no value for 4 more, which may be the harder ones. The tests of the method as it's run here weren't blind: the calculation, and our rules for which values count, were refined after results on those cases had been seen, though nothing was fitted to them. With earlier builds and no larger supercell, a blind test missed our pass mark on 20 donors, whose depths were 0.15 eV from measured ones on average (75% of the mean depth). Any level at which the 4f shell of Er gains or loses an electron is missing, and so is any charge that needs one. Formation energies were checked only for 8 interstitial 3d metals in Si, and were 0.43 eV (16%) from measured ones on average, and mostly too low.", "formation_energies": "They are VASP's, all raised by 0.20 eV, which is our DFT code's difference from it on single points at a charge of +1, each with its own elements. That is because VASP's PAW files here are lighter."}, "values": {"host_band_gap_in_HSE06_eV": 3.33, "stable_charges": [1, 0], "further_charges_may_be_stable": true, "transition_levels": [{"charges": "+1/0", "rests_on": "a hydrogen-like model with r²SCAN's band mass", "above_valence_band_eV": 3.33, "below_conduction_band_eV": 0.0, "kind": "shallow donor"}], "formation_energy_with_fermi_level_at_valence_band_top_eV": {"+1": -2.95, "0": 0.38}, "formation_energy_with_fermi_level_in_mid_gap_eV": -1.28, "growth_for_these_energies": {"favours_the_defect": "most", "chemical_potentials_from_elements_at_0_K_eV": {"Er": -2.54, "Sr": -2.13}, "in_equilibrium_with": ["solid TiO from the Materials Project", "solid Er₂TiO₅ from the Materials Project"]}}, "bader_charges": {"method": "Bader's partition of r²SCAN's density in our DFT code, on VASP's structures and spins, in units of e. They are usually much smaller than formal charges.", "by_the_cell's_charge": {"+1": {"guest": 2.23, "atom_that_it_replaces": 1.63, "nearest_neighbours": [{"element": "O", "count": 6, "mean_charge": -1.33, "in_the_perfect_crystal": -1.32}]}}}, "second_code": {"method": "Our DFT code repeated the stable states in r²SCAN as single points on VASP's structures and spins, with its own PAW files and its own energies of the elements. It then searched each for a lower electronic state, with the spin free and the atoms held. The structures, the band edges, any change in a larger supercell and any hydrogen-like estimate are taken from the first calculation, so those aren't checked.", "formation_energy_from_the_elements_in_mid_gap": {"VASP_eV": -1.89, "dft_eV": -1.69, "difference_as_percent": 10.7}, "search_by_charge": {"+1": "It found no state more than 0.05 eV lower."}}}, "HSE06": {"method": {"name": "HSE06 supercell at one k-point, with the atoms relaxed from where r²SCAN left them after a search in PBEsol, and corrected for its size, with r²SCAN's changes of energy in a larger supercell of 130 atoms, with the 4f electrons of Er held in the core, as many as Er³⁺ has", "program": "Our DFT code, after the semilocal runs in VASP 6.6.1, with our own scripts for the search, the relaxations and the size correction", "known_error": "As it's run here, 19 levels of single donors were 0.10 eV from measured ones on average, or 32% of their mean depth. It gave no value for 1 more, which may be the harder ones. The tests of the method as it's run here weren't blind: the calculation, and our rules for which values count, were refined after results on those cases had been seen, though nothing was fitted to them. With an earlier build of VASP, no larger supercell and the atoms held, a blind test missed our pass mark on 20 donors, whose depths were 0.13 eV from measured ones on average (59% of the mean depth). Any level at which the 4f shell of Er gains or loses an electron is missing, and so is any charge that needs one."}, "values": {"host_band_gap_eV": 3.33, "stable_charges": [1, 0], "further_charges_may_be_stable": true, "transition_levels": [{"charges": "+1/0", "rests_on": "a hydrogen-like model with r²SCAN's band mass", "above_valence_band_eV": 3.33, "below_conduction_band_eV": 0.0, "kind": "shallow donor"}]}}, "DD-RSH-CAM": {"method": {"name": "DD-RSH-CAM supercell at one k-point, with the atoms relaxed from where r²SCAN left them after a search in PBEsol, and corrected for its size, with r²SCAN's changes of energy in a larger supercell of 130 atoms, with the 4f electrons of Er held in the core, as many as Er³⁺ has", "program": "Our DFT code, after the semilocal runs in VASP 6.6.1, with our own scripts for the search, the relaxations and the size correction", "known_error": "As it's run here, 20 levels of single donors were 0.15 eV from measured ones on average, or 50% of their mean depth, and mostly too deep. The tests of the method as it's run here weren't blind: the calculation, and our rules for which values count, were refined after results on those cases had been seen, though nothing was fitted to them. With an earlier build of VASP, no larger supercell and the atoms held, a blind test missed our pass mark on 17 donors, whose depths were 0.19 eV from measured ones on average (79% of the mean depth). Any level at which the 4f shell of Er gains or loses an electron is missing, and so is any charge that needs one."}, "values": {"host_band_gap_eV": 4.27, "stable_charges": [1, 0], "further_charges_may_be_stable": true, "transition_levels": [{"charges": "+1/0", "rests_on": "a hydrogen-like model with r²SCAN's band mass", "above_valence_band_eV": 4.27, "below_conduction_band_eV": 0.0, "kind": "shallow donor"}]}}}, "agreement": "The functionals r²SCAN, HSE06 and DD-RSH-CAM agree that this defect can turn positive (a donor level), and that it is stable at a charge of +1 and 0. A level counts here however deep it is, and needn't dope the crystal. Further charges may be stable in each. The one level that can be compared is (+1/0): r²SCAN, HSE06 and DD-RSH-CAM make it shallow by the same hydrogen-like model, and differ by under 1% of the gap. These results aren't independent: the hybrids start from r²SCAN's structures and spins, or from each other's, and try no other charge, and r²SCAN takes HSE06's band edges.", "formation_energy_from_the_elements_in_mid_gap": {"about": "The guest comes from its element at 0 K, and any atom that it replaces returns to its own, so no compound limits their chemical potentials. The Fermi level is in the middle of HSE06's gap, and each method has its own lowest charge there. The elements have r²SCAN's structures and magnetic orders in each method, but for weak moments and moves worth under 0.05 eV, and any change that r²SCAN found in a larger supercell is added in each. Unless it's noted otherwise, the r²SCAN and rev-vdW-DF2 values are VASP's, shifted by our DFT code's difference from it on single points in r²SCAN. The HSE06 value comes from the same code and supercells as its levels, with no dispersion forces. The rev-vdW-DF2 value comes from single points in VASP on r²SCAN's structures and spins, at each charge within 0.5 eV of the lowest in r²SCAN. HSE06's and rev-vdW-DF2's formation energies haven't been checked against measurements. The shift of VASP's values is 0.20 eV upwards. The 4f electrons of Er are held in the core, in the metal too, which may move all these values alike by some tenths of an eV.", "r²SCAN": {"program": "VASP, shifted towards our DFT code", "charge": 1, "energy_eV": -1.69}, "HSE06": {"program": "our DFT code", "charge": 1, "energy_eV": -1.88, "by_charge_with_fermi_level_at_valence_band_top_eV": {"+1": -3.55}}, "rev-vdW-DF2": {"program": "VASP, shifted towards our DFT code", "charge": 1, "energy_eV": -1.44}, "agreement": {"on_the_sign": "they agree", "spread_eV": 0.44, "spread_as_percent_of_the_mean_size": 26}}, "explaining_quantities": {"about": "These are for the first supercell, and the charges that came out stable, except those whose energy is only an estimate. Each functional relaxes from the last one's structure, and stops once it's predicted to gain under 8 meV more (16 in r²SCAN, after its first step), so distances may be a few hundredths of an Å off its own minimum, or still the last one's. One k-point can split bonds that should be equal, by as much as 6% for a soft centre in a narrow gap, and so a splitting of that size doesn't show a real distortion. A guest's move off its site may be false too. Orbitals are Kohn–Sham ones at the supercell's one k-point, which misses the band edges, and count from that functional's own valence-band top with no correction for the cell's charge, so they aren't transition levels. The nearest atoms needn't all be bonded.", "host_band_edges_on_r²SCAN's_structure_with_the_mean_potentials_aligned": {"r²SCAN": {"valence_band_top_eV": 0.0, "conduction_band_bottom_eV": 2.24}, "HSE06": {"valence_band_top_eV": -0.7, "conduction_band_bottom_eV": 2.63}}, "r²SCAN": {"moments_and_shares": "within VASP's atomic spheres", "nearest_atoms_of_the_replaced_atom_Å": {"O": [2.76, 2.76, 2.76, 2.76, 2.76, 2.76, 2.76, 2.76, 2.76, 2.76, 2.76, 2.76]}, "by_charge": {"+1": {"nearest_atoms_Å": {"O": [2.33, 2.33, 2.36, 2.37, 2.37, 2.37, 3.05, 3.08, 3.08, 3.13], "Ti": [3.13, 3.13]}, "guest_off_its_site_Å": 0.43, "largest_move_of_a_host_atom_Å": 0.38, "the_cell's_moment_μB": 0, "highest_filled_orbital": {"eV": -0.31, "percent_on_the_guest": 0}, "lowest_empty_orbital": {"eV": 2.66, "percent_on_the_guest": 0}}}}, "HSE06": {"moments_and_shares": "Hirshfeld's and Voronoi's, in our DFT code", "nearest_atoms_of_the_replaced_atom_Å": {"O": [2.76, 2.76, 2.76, 2.76, 2.76, 2.76, 2.76, 2.76, 2.76, 2.76, 2.76, 2.76]}, "by_charge": {"+1": {"nearest_atoms_Å": {"O": [2.34, 2.36, 2.38, 2.39, 2.4, 2.41, 3.04, 3.04, 3.04, 3.09, 3.1, 3.15]}, "guest_off_its_site_Å": 0.4, "largest_move_of_a_host_atom_Å": 0.35, "the_cell's_moment_μB": 0, "highest_filled_orbital": {"eV": -0.3, "percent_on_the_guest": 0}, "lowest_empty_orbital": {"eV": 3.85, "percent_on_the_guest": 0}}}}, "DD-RSH-CAM": {"moments_and_shares": "Hirshfeld's and Voronoi's, in our DFT code", "nearest_atoms_of_the_replaced_atom_Å": {"O": [2.76, 2.76, 2.76, 2.76, 2.76, 2.76, 2.76, 2.76, 2.76, 2.76, 2.76, 2.76]}, "by_charge": {"+1": {"nearest_atoms_Å": {"O": [2.34, 2.38, 2.39, 2.4, 2.43, 2.45, 3.01, 3.01, 3.09, 3.09, 3.1, 3.13]}, "guest_off_its_site_Å": 0.39, "largest_move_of_a_host_atom_Å": 0.31, "the_cell's_moment_μB": 0, "highest_filled_orbital": {"eV": -0.28, "percent_on_the_guest": 0}, "lowest_empty_orbital": {"eV": 4.8, "percent_on_the_guest": 0}}}}}, "structure": {"host": {"relaxed_in": "r²SCAN", "relaxed_by": "our DFT code", "cell": {"a": 3.907}, "sites": [["Sr", "1a", 0, 0, 0], ["Ti", "1b", 0.5, 0.5, 0.5], ["O", "3c", 0, 0.5, 0.5]], "starting_structure": "a measured one from the Crystallography Open Database"}, "defect_in_r²SCAN": {"supercell_vectors_Å": [[3.907, 7.813, 3.907], [3.907, 3.907, -7.813], [-3.907, 7.813, -3.907]], "the_16_nearest_atoms_from_the_guest_by_charge_Å": {"+1": [["O", -1.19, 0.01, 2.0], ["O", -1.64, 0.01, -1.66], ["O", 0.46, -1.62, -1.64], ["O", -1.42, -1.88, 0.18], ["O", 0.46, 1.64, -1.65], ["O", -1.42, 1.89, 0.18], ["O", 2.2, 0.01, 2.11], ["O", 0.47, 2.17, 2.13], ["O", 0.47, -2.15, 2.15], ["Ti", -1.58, -1.99, -1.82], ["Ti", -1.58, 2.0, -1.83], ["O", 2.44, -1.96, 0.19], ["O", 2.44, 1.96, 0.19], ["O", 2.64, 0.01, -1.79], ["Ti", -1.56, 1.96, 2.11], ["Ti", -1.57, -1.96, 2.12]]}}}, "notes": {"on all the methods": ["The perfect crystal gains by a distortion that a defect or a carrier set off in another calculation, so it is probably unstable at 0 K. These numbers count from the undistorted form, and a state whose cell has taken up that distortion comes out too low.", "Charges from +1 to −1 were calculated, in a supercell of 60 atoms whose images lie 9.6 Å apart. There, at one mean-value k-point, away from Γ, VASP relaxed 15 defect structures with PBEsol, and then, with r²SCAN, the best at each charge that the defect held. A relaxation stops, often at its first step in the second functional, once it is predicted to gain under 4 meV more in the first or 8 meV in the second (16 after its first step), and that gain is counted. One that runs out of steps may have up to 50 meV left. The size correction (after Kumagai and Oba) uses a static permittivity taken as over 200. In our DFT code's perturbation theory with r²SCAN a polar vibration is imaginary, at 91i cm⁻¹, so the crystal has no static permittivity of its own, and that vibration is taken as real and very soft. Of the structures in PBEsol, 4 began from random distortions, at a charge of +1. Where PBEsol left other forms near the best there, the lowest few were relaxed in r²SCAN too. That stage found no clearly lower state that is counted. Since the first supercell's size can decide between close structures, two more of them, at a charge of +1, were relaxed in r²SCAN in a larger one too. No clearly lower state came of that.", "The 4f electrons of Er are held in the core, so any band edge, level or trapping that they would bring is left out. At a charge of −1 the extra electrons spread widely from each of the search's usual starting structures that settled in PBEsol, whose conduction band lies too low. So three distorted starting structures were relaxed again at a k-point where that band lies 0.10 eV higher. None gave a settled structure with those electrons localised in the gap. A DX centre isn't ruled out.", "Only the nearest neighbours are listed, so longer bonds may be left out.", "Every value leaves out spin–orbit coupling, which in r²SCAN narrows the host's gap by 0.02 eV (1%).", "The host was relaxed with its symmetry kept. On a coarser k-mesh that both codes took, VASP's gap with the supercell's PAW files differs from our DFT code's in HSE06 by −0.077 eV (−2.3%), and in DD-RSH-CAM by −0.089 eV (−2.1%). The conduction-band bottom is set by our DFT code's gap, so depths below it from VASP's cells would change by as much against VASP's own.", "DD-RSH-CAM's share of exact exchange comes from the electronic permittivity in r²SCAN, and wasn't made self-consistent. Fitted to the screening in the random-phase approximation on r²SCAN's bands, its inverse range is 1.43 Å⁻¹.", "The search can still miss a lower structure. In 91 settled defects of a random sample, twelve further random starting structures at each charge that they held lowered the least energy at some Fermi level by over 0.1 eV in 11, in r²SCAN's first supercell. The median of those falls was 0.4 eV (17% of the gap), and the largest 1.9 eV. Counting unstable charges too, 27 of 424 states fell by over 0.1 eV. This record's values include no such further random structures.", "To scale any error here, 0.1 eV is 3% of this crystal's gap in HSE06. The tests and other runs of ours that the methods' notes cite mostly used earlier builds of the programs."], "on r²SCAN": ["Aligned by the mean electrostatic potential, HSE06's valence-band top lies 0.70 eV below r²SCAN's, and its conduction-band bottom 0.39 eV above r²SCAN's, whose gap is 2.24 eV with the supercell's settings. Unless it is said below, a deep level stays put while those edges move, so its depth changes by that edge's shift.", "With r²SCAN, VASP also relaxed the states that are stable or nearly so in a larger supercell, of 130 atoms whose images lie 12.4 Å apart, and corrected them likewise. That changed their energies by −0.03 eV at +1. The results include those changes, while the structures are the first cell's. Any other charge takes the change of the nearest one that was repeated. Counting from the valence-band top, the first cell alone gave (+1/0) shallow, under 0.01 eV from the conduction-band bottom by a hydrogen-like model.", "The level (+1/0) is shallow: no deeper state of its electron was found by a search that began in PBEsol, and a hydrogen-like model with a calculated band mass of 0.89 free-electron masses binds it by under 0.01 eV.", "At a charge of +1, it has 6 O at 2.33 to 2.37 Å, where Sr had 12 O at 2.76 Å (of which 6 O are now 3.05 to 3.19 Å away), and lies 0.4 Å off the site.", "O₂ is taken as no richer than at 1000 K and 1 bar, and all else is at 0 K. With the Fermi level less than 2.95 eV above the valence-band top its energy is below zero, so it would form until it had pushed the Fermi level back.", "In such a compound of Ti, HSE06's gap may be too wide as well as too narrow, and the levels' depths err with it. The edges' error also passes into the formation energies of charged states, and of those with a shallow or localised carrier.", "The chemical potentials rest on energies at 0 K in r²SCAN, by our DFT code, of the elements, the host and any competing phases, each relaxed within its symmetry and searched for lower magnetic states in small cells. Those phases were picked from lists of known and predicted crystals by earlier calculations and learned potentials' estimates, so one may have been missed. Unmeasured cells that seem to be only the host with a little of the guest weren't counted.", "The formation energy depends only on the difference between the two chemical potentials, and other pairs may give the same.", "The potentials depend on a compound of which our lists have no measured structure. If it isn't really so stable, the defect would usually cost less.", "In our DFT code's runs too the 4f electrons of Er were held in the core, which can put a potential that is counted from the metal some tenths of an eV off."], "on HSE06": ["Our DFT code then relaxed the perfect cell and two of the defect's structures in HSE06, on the same lattice. The perfect cell's atoms hardly moved. The valence-band top is the perfect cell's highest level, moved by HSE06's step from its k-point to the true top, and the gap of 3.3 eV is HSE06's by our DFT code.", "At each structure's end our DFT code searched for a lower electronic state, with the net spin free. The atoms were held in that search, so it can miss a state that is lower only once they have moved. For the states that count it found none more than 0.03 eV lower.", "With r²SCAN, VASP also relaxed the states that are stable or nearly so in a larger supercell, of 130 atoms whose images lie 12.4 Å apart, and corrected them likewise. That changed their energies by −0.03 eV at +1. HSE06 wasn't run in that cell, and its energies at those charges are given the same changes. Any other charge takes the change of the nearest one that was repeated.", "As the Fermi level rises through the gap, the defect's charge goes from +1 to 0. (+1/0) is shallow: no deeper state of its electron was found, and a hydrogen-like model with a calculated band mass of 0.89 free-electron masses binds it by under 0.01 eV. No negative state was found to be stable in the gap.", "Counting from the valence-band top, the study from r²SCAN's energies, in the same gap, has (+1/0) shallow, under 0.01 eV from the conduction-band bottom by a hydrogen-like model.", "At a charge of +1, it has 6 O at 2.34 to 2.41 Å, where Sr had 12 O at 2.76 Å (of which 6 O are now 3.04 to 3.15 Å away), and lies 0.4 Å off the site.", "In HSE06 some of the charge is in a band at a charge of 0, so that state is left out.", "The defect's own relaxation in HSE06 gained 0.07 eV at +1.", "These further numbers aren't settled. A state at a charge of 0 isn't counted, since some of the charge is in a band. If it is counted, then by HSE06's own states, at +1 and 0, (+1/0) lies 0.34 eV inside the conduction band. The energy of so spread an electron depends on the cell. At its one k-point, the perfect crystal's lowest empty level lies 0.43 eV above the conduction-band bottom, and the electron gains up to 0.18 eV by exchange with itself.", "A shallow level's depth isn't the hybrid's own, since the model takes the mass and permittivity that the study in r²SCAN used. In such a compound of Ti, HSE06's gap may be too wide as well as too narrow, and the levels' depths err with it."], "on DD-RSH-CAM": ["Our DFT code then relaxed the perfect cell and two of the defect's structures in DD-RSH-CAM, on the same lattice. The perfect cell's atoms hardly moved. The valence-band top is the perfect cell's highest level, moved by DD-RSH-CAM's step from its k-point to the true top, and the gap of 4.3 eV is DD-RSH-CAM's by our DFT code. DD-RSH-CAM's share of exact exchange falls from 100% at short range to 18% at long range, which is the inverse of the crystal's electronic permittivity, and is half way between at 0.3 Å. Where a band edge is made of d levels whose shell isn't full, DD-RSH-CAM's gap can be far too wide: by 1 to 3 eV in the monoxides from MnO to NiO (Liu et al., 2020, J. Phys.: Condens. Matter 32, 015502). In our tests it is 0.7 eV too wide in TiO₂, whose shell is empty, and in LiCoO₂, whose cobalt has no moment, it is 6.5 eV where HSE06 gives 4.2.", "At each structure's end our DFT code searched for a lower electronic state, with the net spin free. The atoms were held in that search, so it can miss a state that is lower only once they have moved. For the states that count it found none more than 0.03 eV lower.", "With r²SCAN, VASP also relaxed the states that are stable or nearly so in a larger supercell, of 130 atoms whose images lie 12.4 Å apart, and corrected them likewise. That changed their energies by −0.03 eV at +1. DD-RSH-CAM wasn't run in that cell, and its energies at those charges are given the same changes. Any other charge takes the change of the nearest one that was repeated.", "As the Fermi level rises through the gap, the defect's charge goes from +1 to 0. (+1/0) is shallow: no deeper state of its electron was found, and a hydrogen-like model with a calculated band mass of 0.89 free-electron masses binds it by under 0.01 eV. No negative state was found to be stable in the gap.", "Counting from the valence-band top, the study from r²SCAN's energies, in HSE06's gap of 3.3 eV, has (+1/0) shallow, under 0.01 eV from the conduction-band bottom by a hydrogen-like model.", "At a charge of +1, it has 6 O at 2.34 to 2.45 Å, where Sr had 12 O at 2.76 Å (of which 6 O are now 3.01 to 3.13 Å away), and lies 0.4 Å off the site.", "In DD-RSH-CAM some of the charge is in a band at a charge of 0, so that state is left out.", "The defect's own relaxation in DD-RSH-CAM gained 0.11 eV at +1.", "These further numbers aren't settled. A state at a charge of 0 isn't counted, since some of the charge is in a band. If it is counted, then by DD-RSH-CAM's own states, at +1 and 0, (+1/0) lies 0.12 eV inside the conduction band. The energy of so spread an electron depends on the cell. At its one k-point, the perfect crystal's lowest empty level lies 0.44 eV above the conduction-band bottom, and the electron gains up to 0.36 eV by exchange with itself.", "A shallow level's depth isn't the hybrid's own, since the model takes the mass and permittivity that the study in r²SCAN used."]}, "run_times": ["HSE06 single point, with a search for lower states, in our DFT code (60 atoms): 207 s on 8 vCPUs (AMD EPYC).", "HSE06 relaxation, with a search for lower states, in our DFT code, 3 runs (60 atoms): 83 to 2,816 s each on 8 vCPUs (AMD EPYC, Intel Xeon).", "HSE06 band edges of the host in our DFT code (5 atoms): 6 s on 16 vCPUs (AMD EPYC).", "DD-RSH-CAM single point, with a search for lower states, in our DFT code (60 atoms): 386 s on 8 vCPUs (AMD EPYC).", "DD-RSH-CAM relaxation, with a search for lower states, in our DFT code, 3 runs (60 atoms): 120 to 1,912 s each on 8 vCPUs (AMD EPYC, Intel Xeon).", "DD-RSH-CAM band edges of the host in our DFT code (5 atoms): 7 s on 16 vCPUs (AMD EPYC).", "HSE06 single point of a reference in our DFT code, 2 runs (1 to 2 atoms): 17 to 30 s each on 8 vCPUs (AMD EPYC).", "r²SCAN single point, with a search for lower states, in our DFT code, 2 runs (60 atoms): 36 to 43 s each on 8 vCPUs (AMD EPYC).", "r²SCAN single point of a reference in our DFT code, 2 runs (1 to 2 atoms): 3 to 5 s each on 8 vCPUs (AMD EPYC)."]}